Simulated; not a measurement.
{"material": "amorphous In₆₀Sn₄₀ oxide", "nominal_atomic_percent": {"In": 22.22, "O": 62.96, "Sn": 14.81}, "how_its_cells_were_made": "The learned potential PET-MAD-S 1.6 cooled 6 melts of about 99 atoms (starting temperature 3400 to 4000 K) at 76 to 250 K/ps, with its pressure corrected to DFT's, to 45% of their starting temperature, and then to 300 K in a few ps. VASP, in r²SCAN+rVV10 without spin, then relaxed each glass's atoms and volume at 0 K. Springs kept the hot anions from pairing. So fast a quench leaves more disorder than a real glass has, and the composition may really crystallise or unmix.", "cell": "Number 1 of 6. One cell's values scatter about the glass's.", "atoms_in_the_cell": {"In": 22, "O": 63, "Sn": 15}, "structure": {"method": "A learned potential's quench, last relaxed in r²SCAN+rVV10 by our DFT code.", "cubic_cell_side_angstrom": 10.971, "positions_angstrom": {"In": [[5.64, 0.66, 0.64], [3.51, 10.69, 3.84], [1.44, 2.4, 5.82], [6.01, 6.58, 6.94], [9.2, 8.02, 7.11], [4.13, 2.96, 3.68], [0.21, 8.36, 9.66], [8.48, 2.24, 0.46], [2.95, 10.24, 9.66], [10.22, 4.91, 6.98], [4.98, 7.31, 2.16], [5.46, 3.89, 0.63], [7.6, 2.99, 7.87], [6.95, 4.69, 4.45], [0.55, 10.82, 1.38], [9.45, 10.15, 4.17], [6.67, 1.04, 3.49], [5.91, 8.7, 9.87], [1.81, 6.42, 1.6], [3.38, 8.44, 7.05], [10.56, 5.23, 10.22], [9.62, 6.7, 3.99]], "O": [[9.65, 4.04, 1.0], [8.88, 6.43, 10.82], [8.72, 4.85, 3.33], [6.52, 8.23, 0.85], [4.82, 8.89, 3.54], [0.45, 6.98, 3.13], [3.88, 8.24, 9.14], [6.16, 5.43, 2.18], [1.52, 0.86, 7.41], [4.75, 0.85, 2.62], [6.74, 2.26, 1.58], [8.46, 7.34, 2.41], [10.0, 9.79, 7.93], [10.58, 2.68, 7.22], [5.71, 2.18, 7.41], [10.54, 6.78, 8.34], [2.89, 3.29, 7.3], [10.02, 9.62, 2.25], [1.26, 4.39, 1.6], [3.05, 7.09, 3.11], [1.51, 1.77, 1.58], [2.51, 9.73, 5.55], [3.8, 3.47, 1.7], [3.96, 6.1, 7.65], [10.93, 8.72, 5.29], [1.65, 9.15, 8.14], [5.15, 2.2, 10.25], [9.3, 9.08, 10.46], [7.67, 10.88, 0.34], [2.85, 1.64, 4.55], [2.34, 7.09, 5.83], [4.15, 4.71, 4.83], [8.62, 1.13, 4.0], [8.43, 3.72, 5.98], [10.57, 0.64, 9.99], [7.4, 9.88, 3.12], [6.96, 10.13, 8.66], [1.4, 9.61, 10.89], [10.86, 2.88, 4.31], [4.23, 0.16, 8.09], [5.77, 10.87, 5.22], [8.21, 9.05, 5.53], [3.6, 4.25, 10.02], [5.41, 8.6, 6.59], [1.04, 4.59, 5.95], [9.12, 4.49, 8.76], [3.71, 6.55, 0.67], [6.1, 2.87, 4.31], [9.93, 1.4, 1.68], [7.52, 7.43, 8.22], [1.79, 9.86, 2.96], [6.55, 4.81, 7.9], [0.79, 3.54, 9.93], [9.2, 6.33, 5.9], [8.21, 1.78, 9.46], [6.49, 6.69, 4.91], [7.3, 4.34, 10.87], [4.61, 10.08, 10.88], [10.72, 0.44, 5.41], [5.76, 6.5, 9.89], [8.07, 1.03, 6.9], [2.48, 1.57, 9.82], [1.14, 6.6, 10.58]], "Sn": [[2.35, 3.14, 0.34], [8.12, 5.52, 1.51], [8.26, 9.13, 1.35], [3.78, 6.26, 9.71], [1.71, 8.18, 4.18], [6.39, 8.88, 4.73], [8.77, 10.77, 9.41], [0.57, 1.88, 8.85], [10.91, 2.99, 2.34], [9.36, 1.99, 5.58], [6.12, 0.22, 7.15], [2.89, 5.17, 6.22], [7.58, 5.76, 9.38], [4.06, 2.23, 8.55], [0.7, 10.14, 6.65]]}}, "density": {"method": "The volume that VASP's r²SCAN+rVV10 gave after the learned potential's quench.", "known_error": "It was 4% from the measured density (root mean square) in 45 oxide glasses and dense films.", "g_per_cm3": 6.68}, "thermal_conductivity": {"method": "Calculated by the harmonic theory of Allen and Feldman, in r²SCAN+rVV10 without spin, by our plane-wave PAW DFT code. That relaxed the cell's atoms again at its volume, to 0.003 eV/Å, and found its force constants by perturbation theory, at 500 eV and Γ. They were interpolated to 4×4×4 wavevectors, with the long-ranged forces of the Born charges. A mode's diffusivity sums its couplings to the others by the heat flux, and we gave that sum's delta function a Gaussian's standard deviation of 1 meV, which is four spacings of the lower half of the modes. The modes have Bose–Einstein statistics, and the structure is frozen at every temperature. Anharmonicity, the long free paths of sound waves, any electrons' heat and a film's interfaces are left out.", "known_error": "It usually reads low, and it failed its check on films. For about 55 bulk oxide glasses at room temperature, it gave a median 0.8 of the measured value, and 0.65 to 1.1 for eight in ten. About a quarter of those were measured as diffusivities, which we multiplied by our own heat capacities. For 19 oxide and nitride films the median was 0.8 too, but that range was 0.5 to 1.6, and it predicted the changes between one laboratory's films no better than assuming none. In–Zn and In–Ga–Zn oxides read 0.45 to 0.75, and no oxide of Hf or Zr could be checked. Other temperatures are nearly unchecked, and the cold values can be much lower still, as Si₃N₄'s was at 100 K.", "cautions": ["Some of these results are doubtful; see the notes after them."], "at_300_k_w_per_m_k": 0.778, "along_x_y_and_z_at_300_k_w_per_m_k": [0.765, 0.759, 0.81], "by_temperature_w_per_m_k": {"100 K": 0.439, "150 K": 0.573, "200 K": 0.667, "250 K": 0.732, "300 K": 0.778, "400 K": 0.834, "500 K": 0.864, "600 K": 0.882}, "notes_on_the_results": {"cautions": ["In this cell, some interpolated modes away from Γ are imaginary, and are left out."]}}, "dielectric_response": {"method": "Perturbation theory in r²SCAN+rVV10 by our DFT code, on a shifted 2×2×2 mesh, with the ions' part from the harmonic modes at Γ. One soft mode can dominate that part in a cell.", "known_error": "These weren't themselves checked against measurements. In 356 oxide cells both constants were a median 2% above those of a method in VASP, whose static constant erred by about 25% against measured oxides. That one was 1.6 to 1.8 times too high for five of nine films with much La or Zr, and only 0.4 to 0.6 of the four highest measured constants, those of Nb₂O₅, SrTa₂O₆, LaLuO₃ and a bismuth borate.", "electronic_dielectric_constant": 4.41, "static_dielectric_constant": 18.6, "mean_born_charges_e": {"In": 3.32, "O": -2.11, "Sn": 4.01}}, "notes_on_the_results": {"remarks": ["2 of the 6 melts showed Bragg peaks at first, and ended amorphous only when cooled again, faster."]}, "run_times": ["r²SCAN+rVV10 relaxation, perturbation theory with a field and Allen–Feldman sums in our DFT code (100 atoms): 637 s on 16 vCPUs (AMD EPYC)."]}